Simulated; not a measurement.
{"formula": "Ag2MgSiS4", "space_group": "I-4", "property": "point defect", "of": {"defect": "Al on Mg's site"}, "method": {"name": "HSE06 supercell at one k-point, with the atoms held where r²SCAN left them after a search in PBEsol, and corrected for its size", "program": "VASP 6.6.1, with our DFT code for the band gap and the permittivities, and pydefect 0.10.1 for the correction"}, "notes": ["Charges from +1 to −1 were calculated, in a supercell of 48 atoms whose images lie 10.5 Å apart. There, at one mean-value k-point, away from Γ, VASP relaxed twelve defect structures with PBEsol, and then, with r²SCAN, the best at each charge that the defect held. A relaxation stops, often at its first step in the second functional, once it is predicted to gain under 4 meV more in the first or 8 meV in the second, and that gain is counted. One that runs out of steps may have up to 50 meV left. The size correction (after Kumagai and Oba) uses a static permittivity of 7.3 to 7.9 by axis.", "Only the nearest neighbours are listed, so longer bonds may be left out.", "The remaining notes are on the crystal's structure and ground state.", "r²SCAN puts Cu's and Ag's filled d levels too high, so such a compound's gap is typically 0.6 to 1.1 eV too narrow, and can close."], "caution": "Some of these results are doubtful; see the notes after them.", "values": {"host_band_gap_eV": 2.93, "stable_charges": [1, 0], "further_charges_may_be_stable": true, "transition_levels": [{"charges": "+1/0", "above_valence_band_eV": 2.87, "below_conduction_band_eV": 0.06, "kind": "shallow donor"}]}, "structure": {"cell": {"a": 5.714, "c": 10.617}, "sites": [["Ag", "2a", 0, 0, 0], ["Ag", "2c", 0, 0.5, 0.25], ["Mg", "2b", 0, 0, 0.5], ["Si", "2d", 0, 0.5, 0.75], ["S", "8g", 0.2088, 0.276, 0.6348]], "relaxed_in": "r²SCAN", "starting_structure": "a calculated one from the Alexandria database"}, "ground_state": {"method": "r²SCAN", "program": "our DFT code", "energy_above_hull_meV_per_atom": 6, "magnetic_order": "none"}, "notes_on_the_results": {"notes": ["VASP then ran HSE06 on four of the defect's structures and on the perfect cell, with the atoms held. Those are the states that were stable in r²SCAN or might become so, and the hybrid hasn't tested any other charge. The valence-band top is the perfect cell's highest level, moved by r²SCAN's step from its k-point to the true top, and the gap of 2.9 eV is HSE06's by our DFT code.", "As the Fermi level rises through the gap, the defect's charge goes from +1 to 0. (+1/0) is shallow: no deeper state of its electron was found, and a hydrogen-like model with a calculated band mass of 0.26 free-electron masses binds it by roughly 0.06 eV. No negative state was found to be stable in the gap (but no starting structure put a second electron into the first one's distortion).", "Counting from the valence-band top, the study from r²SCAN's energies, in the same gap, has (+1/0) at 2.75 eV. That study's energy at a charge of 0 isn't plain r²SCAN's, whose self-interaction tends to spread a carrier. The trapped electron's energy is taken from its orbital, as calculated in the same structure without that carrier. Not all of that study's levels are settled.", "At a charge of +1, it has 4 S at 2.29 Å, where Mg had 4 S at 2.44 Å.", "A shallow level's depth isn't the hybrid's own, since the model takes its mass and permittivity from the study in r²SCAN. HSE06 often makes so wide a gap too narrow, by a few tenths of an eV or, in the widest, by over 2 eV, so levels may lie further from one edge or both than is given, and one just inside the true gap may be missed."], "on_the_method": {"known_error": "Twenty donors' levels were 0.13 eV from measured ones on average, but the eight deeper than 0.1 eV were 0.3 off and the worst 1.2."}}, "run_times": {"this_property": ["Our DFT code, r²SCAN single point (8 atoms, 4×4×4 k-mesh): 7 s on 4 vCPUs (Intel Xeon).", "Our DFT code, HSE06 single point with band energies (8 atoms, 4×4×4 k-mesh, bands at 1 k-point): 26 s on 16 vCPUs (Intel Xeon).", "Our DFT code, r²SCAN single point with band energies (8 atoms, 5×5×5 k-mesh, bands at 4 k-points): 6 s on 4 vCPUs (Intel Xeon).", "Our DFT code, r²SCAN DFPT Γ-point phonons, permittivity and Born charges with their ground state (8 atoms, 5×5×5 k-mesh, further k-points of its own for the field's response): 38 s on 16 vCPUs (Intel Xeon).", "pydefect, finite-size charge corrections, 19 runs: 2 to 4 s each on 4 vCPUs (AMD EPYC), summing to 53 s.", "Its runs, timed or not, include those on the perfect crystal, and the semilocal search for the defect's structures."]}}